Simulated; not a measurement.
{"formula": "YNi4Pd", "space_group": "F-43m", "property": "plasma frequency and Fermi velocity", "method": {"name": "r²SCAN", "program": "The DFT code and BoltzTraP2 26.3.1", "known_error": "In our tests on 28 metals, its plasma frequencies missed the measured ones by 13% in the median and were mostly too high, most of all in the magnets Fe and FeSn, at 1.7 and 2.6 times the measured."}, "notes": ["BoltzTraP2 interpolated the bands from 104 irreducible k-points. The sums over the Fermi surface are at 300 K, without spin–orbit coupling. The plasma frequency is Drude's, unscreened. All electrons are taken to have one mean free path λ, which isn't calculated. Correlations that make electrons heavier are left out.", "These are the figures of the magnetic order that is given, and can change much with that order.", "The remaining notes are on the crystal's structure and ground state.", "r²SCAN can give a metal moments that are too large, or that the real one lacks, and can choose the wrong order."], "structure": {"cell": {"a": 6.88}, "sites": [["Y", "4a", 0, 0, 0], ["Ni", "16e", 0.6237, 0.6237, 0.6237], ["Pd", "4c", 0.25, 0.25, 0.25]], "relaxed_in": "r²SCAN", "starting_structure": "a calculated one from the Open Quantum Materials Database"}, "values": {"plasma_frequency_eV": 3.27, "rms_fermi_velocity_1e5_m_per_s": 2.4, "resistivity_times_mean_free_path_1e-16_ohm_m2": 12.2, "spin_polarisation_of_current_percent": -10}, "ground_state": {"method": "r²SCAN", "program": "dft", "energy_above_hull_meV_per_atom": 84, "magnetic_order": "ferromagnetic"}, "notes_on_the_results": {"notes": ["The mean plasma frequency is 2.19 eV for the majority spin and 2.42 eV for the minority spin, which add in squares. In these sums the two spins have 0.22 and 0.74 states per eV and atom, with root-mean-square velocities of 3.36 and 2.02 × 10⁵ m/s. With one relaxation time, the current's spin polarisation is 10%, in favour of the minority spin."]}, "run_times": {"this_property": ["r²SCAN single point with band energies, 2 runs (6 atoms, 10×10×10 k-mesh, spin-polarised): 24 s (bands at 45 k-points) and 45 s (bands at 104 k-points) on 4 vCPUs (Intel Xeon).", "r²SCAN single point with band energies (6 atoms, 10×10×10 k-mesh, bands at 320 k-points, spin-polarised): 33 s on 16 vCPUs (Intel Xeon).", "BoltzTraP2, band interpolation and Boltzmann transport, 2 runs (6 atoms): 8 s (15 bands, 104 irreducible k-points) and 9 s (14 bands, 45 irreducible k-points) on 4 vCPUs (Intel Xeon).", "Together these used 15 vCPU-minutes."]}}